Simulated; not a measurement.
{"formula": "MgZnFe4O8", "space_group": "R3m", "property": "magnetic ground state among collinear orders", "method": {"name": "r²SCAN+U (U = 2.5 eV on Fe)", "program": "dft", "known_error": "On oxides and halides with a U in our tests, it told rightly whether a magnet has a net moment or is an antiferromagnet in 158 of 184, missed measured ordered moments by 0.3 μB on average, and gave an order to 10 of 11 that really have none. Its competing phases and elements may have used one too. Put on one zero, their energies agreed within 0.13 meV per atom in nine of ten, but about one magnetic run in fifty ended in another state."}, "notes": ["The moments are spins alone, and a site's is that within a sphere whose radius is about 0.4 of its atom's shortest bond.", "A label such as Fe1 counts that element's sites, in the structure's order.", "In our tests on oxides, the gap in r²SCAN with a U missed measured ones by 0.5 eV on average, and was about as often too wide as too narrow."], "caution": "Some of these results are doubtful; see the notes after them.", "values": {"magnetic_order": "ferrimagnetic", "kind_of_order_is_decided_in_this_method": true, "net_moment_μB_per_formula_unit": 10.0, "magnetisation_T": 0.78, "site_moments_μB": {"Fe1": -3.79, "Fe2": 3.96, "O1": 0.33, "O2": 0.11, "O3": 0.24}, "list_of_orders": [{"order": "the ground state's order (spins opposed in none of the Fe2–Fe2 pairs at 2.93 Å, none at 3.04 Å, all of the Fe1–Fe2 pairs at 3.48 Å and all at 3.54 Å)", "energy_meV_per_magnetic_atom": -126}, {"order": "spins opposed in none of the Fe2–Fe2 pairs at 2.93 Å, none at 3.04 Å, all of the Fe1–Fe2 pairs at 3.48 Å and none at 3.54 Å", "energy_meV_per_magnetic_atom": -99}, {"order": "spins opposed in 2/3 of the Fe2–Fe2 pairs at 2.93 Å, 2/3 at 3.04 Å, 2/3 of the Fe1–Fe2 pairs at 3.48 Å and 2/3 at 3.54 Å", "energy_meV_per_magnetic_atom": -82}, {"order": "parallel spins", "energy_meV_per_magnetic_atom": 0}]}, "measured": ["Measured on Mg0.5Zn0.5Fe2O4 (alloy, Fd-3m): saturation magnetisation 0.35 T (ceramic).", "Measured on Mg0.5Zn0.5Fe2O4 (alloy, Fd-3m): saturation moment per atom 0.7 μB."], "structure": {"cell": {"a": 5.948, "c": 14.57}, "sites": [["Mg", "3a", 0, 0, 0], ["Zn", "3a", 0, 0, 0.3782], ["Fe", "3a", 0, 0, 0.6214], ["Fe", "9b", 0.1688, 0.8312, 0.8318], ["O", "3a", 0, 0, 0.2416], ["O", "3a", 0, 0, 0.7537], ["O", "9b", 0.1543, 0.8457, 0.0884], ["O", "9b", 0.1746, 0.8254, 0.578]], "relaxed_in": "r²SCAN+U (U = 2.5 eV on Fe)", "starting_structure": "a calculated one from the Materials Project"}, "ground_state": {"method": "r²SCAN+U", "program": "dft", "energy_above_hull_meV_per_atom": 7}, "notes_on_the_results": {"notes": ["By their coarse meshes of k-points, the list's energies can be several meV off.", "Spins are parallel out to 3.01 Å, and opposed in all of the Fe1–Fe2 pairs at 3.47 Å and in all at 3.52 Å.", "This is the lowest state found from ten collinear starts. The list's distances and energies, per Fe, are from rougher runs with fewer k-points, on the structure relaxed from parallel spins. With the two compared states relaxed and with the full k-points, this state lies 132 meV per Fe below parallel spins. The list leaves out further states, from −76 up."]}}